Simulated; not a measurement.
{"formula": "TmZn5", "space_group": "P6_3/mmc", "property": "Bader charges", "method": {"name": "r²SCAN, with Bader's analysis of the density", "program": "our DFT code", "known_error": "In our tests on ten compounds of lanthanides with 4f in the core, our DFT code's charge on the lanthanide was 0.03 to 0.08 e higher than VASP's, and no other element's differed by more."}, "notes": ["Sites are numbered by element in the order of the structure's list, and are given only where an element's atoms differ by 0.05 e or more.", "A Bader charge is not an oxidation state: in a salt it's usually smaller, and in an alloy it also counts how the atoms share the space.", "Our own script averages the atoms' charges, and gives any maximum of the density on a bond between two like atoms of a non-metal or metalloid to those atoms.", "Electrons between the atoms, as in an electride, count as an atom's unless the density has a maximum there.", "The remaining notes are on the crystal's structure and ground state.", "A real form can lie above another if it is made at high pressure or temperature. DFT can also misrank two forms, as r²SCAN puts rutile above anatase, and hcp Co above bcc.", "Tm is calculated as trivalent, with its 4f electrons held in the core, so their moment and levels are left out. Its PAW file is pslibrary's, regenerated with an added f projector that was set by agreement with VASP."], "values": {"mean_charges_e": {"Tm": 1.54, "Zn": -0.31}, "charges_of_unlike_sites_e": {"Zn1": -0.09, "Zn2": -0.48, "Zn3": -0.36, "Zn4": -0.25, "Zn5": -0.29}, "mean_basin_volumes_Å3": {"Tm": 16.5, "Zn": 16.2}}, "structure": {"cell": {"a": 8.739, "c": 8.86}, "sites": [["Tm", "6h", 0.1901, 0.3802, 0.25], ["Zn", "2a", 0, 0, 0], ["Zn", "4f", "1/3", "2/3", 0.0144], ["Zn", "6g", 0.5, 0, 0], ["Zn", "6h", 0.5679, 0.1358, 0.25], ["Zn", "12k", 0.1605, 0.321, 0.5933]], "relaxed_in": "r²SCAN", "starting_structure": "a calculated one from the Materials Project"}, "ground_state": {"method": "r²SCAN", "program": "our DFT code", "energy_above_hull_meV_per_atom": 11, "magnetic_order_without_4f_moments": "none"}, "notes_on_the_results": {"notes": ["The remaining notes are on the crystal's structure and ground state.", "Another structure of this formula, one built by analogy in space group P6/mmm, lies 8 meV per atom below the crystal."]}, "run_times": {"this_property": ["Our DFT code, r²SCAN single point with Bader charges (36 atoms, 6×6×6 k-mesh): 32 s on 16 vCPUs (AMD EPYC)."]}}